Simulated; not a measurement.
{"formula": "SrCr2As2", "space_group": "I4/mmm", "property": "surface energy and work function", "of": {"face": "(0 0 1)", "termination": "half a plane of Sr, with As at 1.64 Å beneath it as cut"}, "method": {"name": "r²SCAN on a slab", "program": "dft", "known_error": "In our r²SCAN tests on four faces of Fe and Ni, work functions were 0.25 to 1.0 eV too low, and Fe's mean surface energy matched measurement; other magnets' are untested."}, "notes": ["The slab was started in the crystal's magnetic order, and no other was tried at the face.", "The surface stress is rough: in our test on one face of a metal, it went from 0.8 to 1.9 N/m with the mesh and the thickness.", "The moments are sizes, for each element's outermost atoms, however deep those lie. Each is within a sphere whose radius is about 0.4 of its atom's shortest bond, so a change in that bond at the face changes the value by that alone.", "The cut leaves half of one plane on each side, and a face that ends in a whole plane can have very different values.", "The cut breaks 23.8 Sr–As (3.33 Å) bonds per nm², for the two new faces together.", "The slab is bare and stoichiometric. A learned potential (PET-OMat) chose its cut and starting positions, from which r²SCAN relaxed it. A reconstruction may have been missed, and no other thickness was tried.", "The remaining notes are on the crystal's structure and ground state.", "r²SCAN can give a metal moments that are too large, or that the real one lacks, and can choose the wrong order.", "r²SCAN's large moments on Cr made several metals' volumes over 5% too large in our tests."], "structure": {"cell": {"a": 4.099, "c": 12.428}, "sites": [["Sr", "2a", 0, 0, 0], ["Cr", "4d", 0, 0.5, 0.25], ["As", "4e", 0, 0, 0.3677]], "relaxed_in": "r²SCAN", "starting_structure": "a calculated one from the Materials Project", "slab": {"atoms": 20, "thickness_A": 12.4, "surface_cell": {"a": 5.8, "b": 5.8, "gamma": 90.0}}}, "values": {"surface_energy_J_per_m2": 0.74, "work_function_eV": 1.86, "tensile_surface_stress_averaged_over_directions_N_per_m": 0.6, "outer_atoms_move_out_from_slab_middle_A": {"Sr": -0.5}, "moment_within_spheres_of_topmost_atoms_μB": {"Cr": 3.14}, "their_moment_within_spheres_in_the_crystal_μB": {"Cr": 3.14}}, "ground_state": {"method": "r²SCAN", "program": "dft", "energy_above_hull_meV_per_atom": 0, "magnetic_order": "antiferromagnetic"}, "run_times": {"this_property": ["The learned potential PET-OMat, first guess at the structure, which DFT may not use (10 atoms): 11 s on 4 vCPUs (AMD EPYC).", "The learned potential PET-OMat, screening and relaxations of candidate slabs, 3 runs (at most 96 atoms): from 69 s (1 face) to 1.7 min (13 faces) on 16 vCPUs, summing to 4.1 min.", "r²SCAN relaxation in a fixed cell, 4 runs (spin-polarised, cell with vacuum): from 37 s (30 atoms, 27 k-points, 4 steps) to 3.0 min (30 atoms, 27 k-points, 5 steps) on 16 vCPUs (AMD EPYC), summing to 5.7 min.", "r²SCAN single point, 7 runs (spin-polarised): from 36 s (10 atoms, 1,190 k-points) to 2.9 min (30 atoms, 70 k-points, cell with vacuum) on 16 vCPUs (AMD EPYC), summing to 8.4 min.", "Together these used 4.8 vCPU-hours.", "These runs were for 4 cuts of its faces together."]}}